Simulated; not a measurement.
{"formula": "Ag7Au3", "space_group": "C2/m", "property": "relaxed structure and formation energy", "method": {"name": "r²SCAN", "program": "dft", "known_error": "On alloys and other crystals with few anions or none in our tests, it missed measured formation enthalpies by 0.05 eV per atom and volumes by 1.5% on average. Its competing phases and elements may have used any of our builds. Put on one zero, their energies agreed within 0.13 meV per atom in nine of ten, but about one magnetic run in fifty ended in another state."}, "notes": ["A learned potential took the relaxation's first steps, and DFT finished it. No distortion of lower symmetry was looked for, except any that an order of spins or orbitals brings, so the crystal may be unstable against one.", "The values with spin–orbit coupling rest on a further run, with no atom moved. All the others leave it out.", "The hull is built from a list of measured and predicted phases of these elements, in the same method. Most of those were relaxed by a learned potential and then loosely by DFT, which in a few left the potential's cell as it was.", "In our tests the cohesive energies of 22 transition metals missed by 0.4 eV per atom on average, and a compound carries its elements' errors in proportion.", "The states at the Fermi level are averaged over about 0.1 eV.", "A label such as Ag1 counts that element's sites, in the structure's order.", "The formation energy is relative to fcc Ag and fcc Au.", "Our list of phases has no other structure of this formula, so none was compared."], "values": {"formation_energy_eV_per_atom": -0.064, "energy_above_hull_meV_per_atom": 0, "cohesive_energy_eV_per_atom": 3.1, "band_gap_eV": 0.0, "states_at_fermi_level_per_eV_per_atom": 0.24, "unenhanced_sommerfeld_coefficient_mJ_per_K2_per_mol_of_atoms": 0.56, "density_g_per_cm3": 12.9, "volume_Å3_per_atom": 17.33, "magnetic_order": "none", "formation_energy_with_spin_orbit_eV_per_atom": -0.062, "band_gap_with_spin_orbit_eV": 0.0, "states_at_fermi_level_with_spin_orbit_per_eV_per_atom": 0.25, "dimensions_of_bonding": 3, "is_polar": false, "nearest_neighbours_Å": {"Ag–Ag": 2.89, "Ag–Au": 2.89}, "neighbours": {"Ag1": "4 Au (2 at 2.89 and 2 at 2.90 Å) and 8 Ag (4 at 2.90 and 4 at 2.91 Å) [cuboctahedron]", "Ag2": "5 Au (1 at 2.89, 3 at 2.90 and 1 at 2.91 Å) and 7 Ag (3 at 2.90 and 4 at 2.91 Å) [cuboctahedron]", "Ag3": "7 Ag (1 at 2.89, 2 at 2.90 and 4 at 2.91 Å) and 5 Au at 2.90 Å [cuboctahedron]", "Ag4": "8 Ag (1 at 2.89 and 7 at 2.90 Å) and 4 Au at 2.91 Å [cuboctahedron]", "Au1": "12 Ag (8 at 2.90 and 4 at 2.91 Å) [cuboctahedron]", "Au2": "10 Ag (2 at 2.89, 5 at 2.90 and 3 at 2.91 Å) and 2 Au at 2.93 Å [cuboctahedron]"}, "lowest_mixture_of_other_formulas": [{"formula": "Ag3Au", "space_group": "Pm-3m", "share_of_atoms": 0.72, "formation_energy_eV_per_atom": -0.059, "structure_is_from": "the Materials Project"}, {"formula": "Ag4Au3", "space_group": "Immm", "share_of_atoms": 0.28, "formation_energy_eV_per_atom": -0.074, "structure_is_from": "Alexandria"}], "energy_above_that_mixture_meV_per_atom": -1}, "structure": {"cell": {"a": 14.802, "b": 4.12, "c": 5.807, "beta": 101.87}, "sites": [["Ag", "2a", 0, 0, 0], ["Ag", "4i", 0.2, 0, 0.5997], ["Ag", "4i", 0.4, 0, 0.2002], ["Ag", "4i", 0.4003, 0, 0.7003], ["Au", "2c", 0, 0, 0.5], ["Au", "4i", 0.1996, 0, 0.1011]], "relaxed_in": "r²SCAN", "before_relaxation": {"source": "a calculated one from the Alexandria database", "space_group": "C2/m", "cell": {"a": 14.964, "b": 4.122, "c": 5.939, "beta": 101.86}, "sites": [["Ag", "2a", 0, 0, 0], ["Ag", "4i", 0.2, 0, 0.5997], ["Ag", "4i", 0.3999, 0, 0.2004], ["Ag", "4i", 0.4001, 0, 0.7004], ["Au", "2c", 0, 0, 0.5], ["Au", "4i", 0.1997, 0, 0.101]]}}, "notes_on_the_results": {"notes": ["The relaxed crystal is itself among the listed phases, one from OQMD.", "No lower state came from starting with parallel spins."]}, "run_times": {"relaxation_and_ground_state": ["The learned potential PET-MAD, first guess at the structure, which DFT may not use (10 atoms): 8 s on 4 vCPUs (AMD EPYC).", "r²SCAN single point, 2 runs (10 atoms): 22 s (64 k-points, spin-polarised) and 26 s (200 k-points, light settings) on 4 vCPUs (Intel Xeon).", "r²SCAN single point, 3 runs (10 atoms): from 4 s (200 k-points, spin-polarised, light settings) to 16 s (576 k-points) on 16 vCPUs, summing to 25 s.", "r²SCAN relaxation, 2 runs (10 atoms): 13 s (576 k-points, 5 steps) and 15 s (240 k-points, 6 steps) on 16 vCPUs.", "r²SCAN single point with band energies (10 atoms, 280 k-points, bands at 377 k-points): 31 s on 16 vCPUs (Intel Xeon).", "r²SCAN single point with density of states (10 atoms, 135 k-points, 1,080-point k-mesh for the density of states): 6 s on 16 vCPUs (AMD EPYC).", "r²SCAN+SOC single point with density of states (10 atoms, 135 k-points, 1,080-point k-mesh for the density of states): 28 s on 16 vCPUs (AMD EPYC).", "Together these used 35 vCPU-minutes."]}}